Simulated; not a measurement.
{"formula": "Sc6MoO12", "space_group": "R-3", "property": "point defect", "of": {"defect": "Mg on Sc's site"}, "method": {"name": "r²SCAN supercell at one k-point, searched from several starting structures in PBEsol, relaxed in VASP, given its energies by single points in our DFT code, corrected for its size, and set against HSE06's band edges", "program": "VASP 6.6.1 for the supercells' structures, with our DFT code for their energies, our DFT code for the band edges and the permittivity, and pydefect 0.10.1 for the correction", "known_error": "Twenty-four acceptors' levels were 0.26 eV from measured ones on average, and mostly too deep; formation energies were 0.5 eV off for Schottky and Frenkel pairs, nearly all in halides, and a like calculation of neutral oxygen vacancies was 0.8 eV off. All those tests but the oxygen vacancies' had VASP's energies for the supercells, and not our DFT code's. The cells weren't relaxed again in our DFT code, which would usually change the energies only slightly."}, "notes": ["Charges from +3 to −1 were calculated, in a supercell of 114 atoms whose images lie 11.0 Å apart. There, at one mean-value k-point, away from Γ, VASP relaxed 14 defect structures with PBEsol, and then, with r²SCAN, the best at each charge that the defect held. A relaxation stops, often at its first step in the second functional, once it is predicted to gain under 4 meV more in the first or 8 meV in the second, and that gain is counted. One that runs out of steps may have up to 50 meV left. The size correction (after Kumagai and Oba) uses a static permittivity of 26 to 48 by axis.", "The remaining notes are on the crystal's structure and ground state.", "The gap in r²SCAN is typically 20 to 30% too narrow, by our tests."], "caution": "Some of these results are doubtful; see the notes after them.", "structure": {"cell": {"a": 9.228, "c": 8.729}, "sites": [["Sc", "18f", 0.0336, 0.2504, 0.6391], ["Mo", "3a", 0, 0, 0], ["O", "18f", 0.0251, 0.185, 0.8798], ["O", "18f", 0.0245, 0.217, 0.3946]], "relaxed_in": "r²SCAN", "starting_structure": "a calculated one from the Alexandria database"}, "values": {"host_band_gap_eV": 3.8, "stable_charges": [2, 1, -1], "transition_levels": [{"charges": "+2/+1", "above_valence_band_eV": null, "below_conduction_band_eV": null}, {"charges": "+1/-1", "above_valence_band_eV": null, "below_conduction_band_eV": null}], "formation_energy_with_fermi_level_at_valence_band_top_eV": {"+2": null, "+1": null, "-1": 3.02}, "formation_energy_with_fermi_level_in_mid_gap_eV": 1.12, "growth_for_these_energies": {"favours_the_defect": "most", "chemical_potentials_from_elements_at_0_K_eV": {"Mg": -5.17, "Sc": -7.99}, "in_equilibrium_with": ["the phases into which the crystal would decompose, in its place", "O₂ gas at 1000 K and 1 bar", "solid Sc₂O₃ from the Materials Project", "solid Sc₂Mo₃O₁₂ from the Materials Project", "solid MgMoO₄ from the Materials Project"]}, "unpaired_electrons": {"+2": null, "+1": null, "-1": 0}}, "ground_state": {"method": "r²SCAN", "program": "our DFT code", "energy_above_hull_meV_per_atom": 9, "magnetic_order": "none"}, "notes_on_the_results": {"notes": ["Aligned by the mean electrostatic potential, HSE06's valence-band top lies 0.66 eV below r²SCAN's, and its conduction-band bottom 0.33 eV above r²SCAN's, whose gap is 2.81 eV with the supercell's settings. Unless it is said below, a deep level stays put while those edges move, so its depth changes by that edge's shift.", "The formation energies and levels are from single points in our DFT code with r²SCAN, at the same k-point, on the structures that VASP relaxed: the perfect cell's and the defect's at charges of +3, +2, +1 and −1, and also as the trapped hole distorts it. The elements' energies are our DFT code's too, as the chemical potentials are. The structures, the spins, the orbitals that decide which states count and the relaxation that follows a capture are VASP's. So are r²SCAN's own gap and band edges above, and the energy by which the perfect crystal traps a carrier, which therefore compares only roughly with the energies here.", "At a charge of −1, it has 6 O at 1.99 to 2.38 Å, where Sc had 6 O at 2.03 to 2.21 Å. At a charge of +1, it has 5 O at 1.92 to 2.33 Å, where Sc had 6 O at 2.03 to 2.21 Å (of which 1 O is now 2.38 Å away), and lies 0.3 Å off the site, and one O atom has moved 0.8 Å off its site, and two O have formed a bond of 1.52 Å. At a charge of +2, with one unpaired electron and 81% of the atoms' spin on two O, it has 6 O at 1.91 to 2.28 Å, where Sc had 6 O at 2.03 to 2.21 Å (of which 1 O is now 2.68 Å away), and lies 0.4 Å off the site, and one O atom has moved 1.0 Å off its site, and two O have formed a bond of 1.36 Å.", "These energies put the crystal 9 meV per atom above its competing phases of other formulas, which is within the functional's error, so it is taken as level with them, which narrows the chemical potentials' range or fixes them.", "The following capture's numbers are only for information, and aren't settled, since one of its two states is never stable. At a charge of 0 the defect can capture an electron from the conduction-band bottom, which frees 2.98 eV. The atoms then move, by 2.8 amu^½ Å in mass-weighted distance, and give 1.20 eV to phonons, so the emission peaks at 1.77 eV. Of that relaxation, 0.29 eV is the correction for the cell's size, mostly for the ions' polarisation beyond it. The motion and its forces are only those within the cell. By the forces that set off that motion, the phonons' mean energy is 59 meV, and so the Huang–Rhys factor is 20. That makes the band 0.63 eV wide at half its height in the cold, and 0.70 eV at 300 K. The two states' parabolas cross 0.65 eV up, which is the classical barrier to capture without light. Any error in HSE06's gap passes into these energies. This capture is at the level (0/−1), 0.82 eV above the valence-band top and 2.98 eV below the conduction-band bottom. That isn't among the levels above, since the state at a charge of 0 misses being stable by 0.17 eV where it comes nearest. In that state the hole traps itself. It is shared by two O, which close from 2.65 to 2.37 Å and hold 42% and 35% of its orbital.", "With the Fermi level at the valence-band top, the formation energy is 2.20 eV at a charge of 0. By these runs that charge is never stable.", "O₂ is taken as no richer than at 1000 K and 1 bar, and all else is at 0 K. With the Fermi level less than 0.78 eV below the conduction-band bottom its energy is below zero, so it would form until it had pushed the Fermi level back.", "By this method, the last hole at a charge of +2 is bound hardly more deeply, if at all, than one that traps itself in the perfect crystal, which gains 0.68 eV with its self-interaction avoided. So it may belong or pass to the host, and that charge may not be stable. This Mg has no valence electron left to give once the defect's charge is −1, so at +1 the further holes are on the host's atoms. Only the nearest neighbours are listed, so longer bonds may be left out. In such a compound of Mo, HSE06's gap may be too wide as well as too narrow, and the levels' depths err with it. The edges' error also passes into the formation energies of charged states, and of those with a shallow or localised carrier.", "With two or more holes, this defect may have a lower structure than the search found, since two O atoms can then bond, and not every pair was tried. So the values that this is likeliest to change aren't given, and the others are for the structures that were found."]}, "run_times": {"this_property": ["Our DFT code, r²SCAN single point (19 atoms, 54 k-points): 12 s on 4 vCPUs (Intel Xeon 6975P-C).", "Our DFT code, HSE06 single point with band energies (19 atoms, 54 k-points, bands at 6 k-points): 1.7 min on 16 vCPUs (AMD EPYC).", "Our DFT code, r²SCAN single point with band energies (19 atoms, 100 k-points, bands at 4 k-points): 14 s on 4 vCPUs (Intel Xeon Platinum 8488C).", "Our DFT code, r²SCAN DFPT Γ-point phonons, permittivity and Born charges with their ground state (19 atoms, 81 k-points, further k-points of its own for the field's response): 41 s on 16 vCPUs (AMD EPYC).", "pydefect, finite-size charge corrections, 26 runs: 2 to 6 s each on 4 vCPUs (AMD EPYC), summing to 81 s.", "Our DFT code, r²SCAN single point, 6 runs (114 atoms, 1 k-point): from 89 s to 3.4 min (spin-polarised, charged cell) on 4 vCPUs (Intel Xeon), summing to 11 min.", "Our DFT code, r²SCAN single point with band energies (19 atoms, 100 k-points, bands at 16 k-points): 31 s on 4 vCPUs (Intel Xeon).", "Its runs, timed or not, include those on the perfect crystal, and any on an element, but not those behind its hull of competing phases."]}}